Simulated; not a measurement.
{"formula": "VZn", "space_group": "P4/mmm", "property": "relaxed structure and formation energy", "method": {"name": "r²SCAN", "program": "dft", "known_error": "On magnetic metals in our tests, it missed measured formation enthalpies by 0.08 eV per atom and volumes by 2% on average. Its competing phases and elements may have used any of our builds. Put on one zero, their energies agreed within 0.13 meV per atom in nine of ten, but about one magnetic run in fifty ended in another state."}, "notes": ["In our tests the cohesive energies of 22 transition metals missed by 0.4 eV per atom on average, and a compound carries its elements' errors in proportion.", "The states at the Fermi level are averaged over about 0.1 eV.", "The formation energy is relative to bcc V and hcp Zn.", "r²SCAN can give a metal moments that are too large, or that the real one lacks, and can choose the wrong order.", "r²SCAN's large moments on V made several metals' volumes over 5% too large in our tests."], "structure": {"cell": {"a": 2.596, "c": 4.101}, "sites": [["V", "1a", 0, 0, 0], ["Zn", "1d", 0.5, 0.5, 0.5]], "relaxed_in": "r²SCAN", "before_relaxation": {"source": "a calculated one from the Open Quantum Materials Database", "space_group": "Cmmm", "cell": {"a": 3.34, "b": 3.815, "c": 4.223}, "sites": [["V", "2a", 0, 0, 0], ["Zn", "2c", 0.5, 0, 0.5]]}}, "values": {"formation_energy_eV_per_atom": -0.145, "energy_above_hull_meV_per_atom": 0, "cohesive_energy_eV_per_atom": 3.22, "band_gap_eV": 0.0, "states_at_fermi_level_per_eV_per_atom": 0.49, "unenhanced_sommerfeld_coefficient_mJ_per_K2_per_mol_of_atoms": 1.16, "density_g_per_cm3": 6.99, "volume_Å3_per_atom": 13.82, "magnetic_order": "antiferromagnetic", "kind_of_order_is_decided_in_this_method": true, "net_moment_μB_per_formula_unit": 0.0, "dimensions_of_bonding": 3, "is_polar": false, "nearest_neighbours_Å": {"V–V": 2.6, "Zn–Zn": 2.6}, "neighbours": {"V": "4 V at 2.60 Å and 8 Zn at 2.75 Å [cuboctahedron]", "Zn": "4 Zn at 2.60 Å and 8 V at 2.75 Å [cuboctahedron]"}, "lowest_mixture_of_other_formulas": [{"formula": "V2Zn3", "space_group": "I4/mmm", "share_of_atoms": 0.833, "formation_energy_eV_per_atom": -0.134, "structure_is_from": "Alexandria"}, {"formula": "V", "share_of_atoms": 0.167}], "energy_above_that_mixture_meV_per_atom": -34}, "notes_on_the_results": {"notes": ["DFT reaches this structure both by itself and after a learned potential has taken the relaxation's first steps. No distortion of lower symmetry was looked for, except any that an order of spins or orbitals brings, so the crystal may be unstable against one.", "The hull is built from a list of measured and predicted phases of these elements, in the same method. Most of those were relaxed by a learned potential and then loosely by DFT, which in a few left the potential's cell as it was. Where a further search of such a phase's structure and magnetic order ended lower and lowers the hull, that result counts.", "The crystal's relaxation began in space group Cmmm with 2 atoms in the primitive cell, and ended within 0.03 Å of the higher symmetry of space group P4/mmm.", "Another structure of this formula, one from Alexandria in space group Cmme, lies 75 meV per atom above the crystal."]}, "run_times": {"relaxation_and_ground_state": ["The learned potential PET-OMat, first guess at the structure, which DFT may not use (2 atoms): 7 s on 4 vCPUs (AMD EPYC).", "r²SCAN single point, 24 runs: from 3 s (2 atoms, 288 k-points, spin-polarised) to 11 s (4 atoms, 980 k-points, spin-polarised, light settings) on 4 vCPUs, summing to 2.4 min.", "r²SCAN relaxation, 6 runs (2 atoms): from 6 s (1,176 k-points, 2 steps) to 15 s (3,136 k-points, spin-polarised, 6 steps) on 4 vCPUs, summing to 64 s.", "r²SCAN relaxation, 6 runs: from 6 s (4 atoms, 768 k-points, spin-polarised, 6 steps) to 12 s (4 atoms, 3,888 k-points, spin-polarised, 6 steps) on 16 vCPUs (Intel Xeon), summing to 55 s.", "r²SCAN single point with band energies (4 atoms, 3,888 k-points, bands at 336 k-points, spin-polarised): 7 s on 16 vCPUs (Intel Xeon).", "Together these used 31 vCPU-minutes."]}}